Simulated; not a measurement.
{"material": "amorphous SiO₂/largely crystalline HfO₂ with an oxide layer of 50% Ge and 50% Pm", "family": "dipole layers between amorphous silica and largely crystalline hafnia", "design": {"dopant": "Pm", "codopant": "Ge", "share": 50}, "added_cations_1e14_per_cm2": {"Ge": 3.63, "Pm": 3.63}, "method": "Learned potentials made this structure. NEP89 quenched the two films, and PET-MAD relaxed them, and then, with every mass set to 25 u, melted the middle of the stack at 5000 K, held it at 3200 K for 4.5 ps, cooled it to 1400 K in 9 ps and then to 100 K, and relaxed it. r²SCAN in our DFT code at 500 eV (PAW, Γ point, dipole correction) then relaxed it for up to 12 steps, towards 0.12 eV/Å. Atoms tagged 0 stayed where the potentials put them, and those tagged 2 moved as one body. The undoped stacks' and crystalline oxides' values were calculated beforehand in our DFT code, with the same PAW files. A threshold shift is the vacuum step of a blank, which is the same stack with a layer of HfO₂, less this stack's. The learned potential is poor for open 4f shells, so it melted La in place of Pm, and only the DFT relaxation tells the two apart. There Pm is trivalent, with its 4f electrons held in the core, so their levels are left out of the gap.", "check_against_measurements": "This method missed its check: for six elements, differences between mean shifts were 0.32 V off, where 0.25 was allowed and predicting no change gives 0.44. That supports a large change's direction, and not its size. The other quantities are unchecked. No measured shift was compared for Ge. No measured shift was compared for Pm.", "limits": "There is no silicon channel, gate metal or fixed charge, and the layer was put at the interface by hand. The potentials have no explicit long-range electrostatics. PET-MAD's energies favour large dipoles more than r²SCAN's do, so it probably exaggerates differences between layers. The slab's free faces can set its gap. The melt's height is fixed by an assumed volume for each oxide, which the added thickness mostly repeats.", "note": "This is one small glass. Its step scatters from glass to glass by 0.6 to 1.2 V, depending on the layer, so only the mean of many is a prediction. A state's shares are as our DFT code divides it among the atoms, and another division would give other shares.", "caution": "Some of these results are doubtful; see the notes after them.", "zero_of_the_shifts": "The blank only adds HfO₂ to HfO₂, which should shift nothing, yet its vacuum step lies 0.26 ± 0.05 V from that of the stack with no layer, for an unknown cause. So the zero of these shifts is unsure by about that much, and those from the blank were mostly more negative than the measured ones. This layer's mean shift is negative from the blank and positive from the stack with no layer, so the calculation doesn't show which way it moves a threshold.", "threshold_shift_of_all_cells_V": {"mean": -0.233, "standard_error": 0.072, "cells": 126, "mean_from_the_stack_with_no_layer": 0.036}, "r2SCAN": {"vacuum_step_hafnia_less_silica_eV": -1.058, "slab_gap_eV": 4.21, "highest_filled_state_shares": {"Si": 0.0, "O": 0.95, "Hf": 0.03, "Ge": 0.01, "Pm": 0.02}, "lowest_empty_state_shares": {"Si": 0.06, "O": 0.62, "Hf": 0.08, "Ge": 0.17, "Pm": 0.08}, "threshold_shift_V": -0.36, "largest_force_left_eV_per_angstrom": 0.12, "dopants": {"Ge": {"effective_coordination_number": 3.91, "oxygen_bond_angstrom": 1.777, "share_of_its_oxygens_on_Si": 0.33, "share_of_its_oxygens_on_Hf": 0.33}, "Pm": {"effective_coordination_number": 4.97, "oxygen_bond_angstrom": 2.349, "share_of_its_oxygens_on_Si": 0.25, "share_of_its_oxygens_on_Hf": 0.55}}, "Si_O_Si_bridges": 44, "oxygens_on_one_Si": 8, "O_O_bonds": 0}, "structure_from_the_learned_potentials": {"cell_angstrom": [10.5, 10.5, 29.0], "elements": "Si O O Si Si Si Si O O Si Si O Si O O O O O O Si O O Si O O O O Si O Si O Si O O O O O O Si O O O Si O Si O Si Si O Si O Si Si O O Si O O O O O O O Si O Si O O O O O O O O O Hf Hf Hf O O O Hf O Hf O Hf O Hf Hf Hf O O O Hf O O Hf Hf O O Hf Hf O O O Hf O O Hf O O Hf O O O O O Hf Hf O O Hf O O Hf O O Hf Hf O O O O O O O O O O O Hf O O O O Ge O O Pm O Pm Ge O Pm O O Pm O O O Ge Ge O O O O", "tags": "0001100000110101011101100110010111110111010011111000110111100100101010101212122222122221221121121121212111221112112121221122122221112112112111221111111111111111111111", "positions_angstrom": [[0.76, 0.581, 5.783], [4.452, 4.374, 7.949], [8.65, 3.185, 6.672], [5.357, 2.963, 11.314], [10.075, 4.607, 10.406], [4.683, 7.5, 6.482], [5.706, 1.906, 5.875], [0.191, 9.733, 6.49], [2.17, 0.05, 5.13], [8.631, 1.666, 6.083], [6.366, 7.603, 10.545], [4.782, 7.452, 10.272], [9.533, 9.768, 7.632], [1.152, 1.968, 16.218], [4.379, 6.017, 5.87], [4.881, 3.127, 12.868], [1.183, 1.844, 6.708], [1.486, 10.463, 10.67], [8.907, 4.86, 11.526], [1.463, 3.029, 12.269], [5.341, 3.475, 5.611], [5.68, 10.193, 9.254], [7.376, 5.092, 11.929], [3.704, 10.429, 7.385], [3.813, 7.754, 7.838], [4.068, 10.212, 11.454], [0.43, 5.964, 10.347], [9.352, 4.511, 7.276], [2.787, 3.875, 5.972], [2.506, 5.883, 13.214], [4.206, 8.718, 5.492], [0.394, 1.485, 14.857], [10.037, 9.978, 9.141], [6.933, 4.82, 13.513], [2.392, 1.44, 19.585], [0.792, 2.515, 13.644], [7.197, 1.58, 5.333], [6.57, 9.101, 11.265], [3.373, 4.149, 9.115], [6.915, 6.62, 11.7], [8.646, 0.603, 7.325], [4.161, 3.481, 10.352], [1.56, 3.396, 6.92], [2.054, 3.38, 8.465], [3.488, 7.208, 9.328], [6.648, 10.112, 14.315], [1.115, 7.309, 10.896], [2.886, 0.683, 10.843], [2.154, 7.965, 9.828], [7.62, 7.162, 7.631], [9.89, 1.242, 5.09], [4.726, 0.668, 8.416], [5.594, 10.367, 10.882], [2.562, 1.938, 11.812], [8.622, 8.436, 7.628], [10.441, 9.961, 10.704], [7.152, 7.107, 9.202], [3.604, 1.217, 9.472], [6.545, 4.029, 11.036], [9.582, 4.357, 8.872], [0.354, 4.46, 6.64], [9.505, 0.153, 11.79], [4.675, 0.869, 5.156], [4.265, 4.461, 6.324], [10.462, 8.385, 11.193], [3.661, 10.243, 5.76], [3.019, 5.665, 9.525], [8.454, 5.859, 7.047], [1.958, 7.014, 12.236], [5.608, 1.663, 7.492], [1.841, 6.058, 14.689], [6.298, 7.531, 6.744], [10.182, 6.862, 18.42], [6.624, 1.568, 23.908], [10.221, 1.632, 20.16], [5.185, 1.567, 22.382], [6.218, 1.5, 18.591], [10.441, 5.062, 22.378], [6.298, 10.316, 22.095], [9.068, 5.061, 23.846], [3.772, 6.822, 21.903], [10.436, 1.566, 22.379], [9.615, 7.419, 14.276], [5.183, 8.568, 22.388], [3.77, 10.32, 21.9], [7.771, 10.315, 23.48], [9.03, 3.307, 21.895], [3.495, 6.763, 19.749], [7.774, 6.814, 23.48], [7.774, 3.312, 23.478], [10.187, 8.621, 20.217], [0.776, 8.233, 16.298], [3.812, 8.572, 23.86], [0.854, 5.101, 18.447], [7.684, 5.036, 19.941], [9.024, 6.817, 21.896], [3.555, 10.293, 19.832], [8.811, 10.307, 19.785], [1.372, 8.567, 23.907], [10.198, 4.978, 20.182], [2.521, 6.817, 23.485], [8.802, 3.276, 19.799], [6.307, 3.315, 22.087], [7.398, 10.298, 18.251], [3.802, 0.366, 15.334], [3.52, 3.377, 19.773], [1.057, 3.314, 22.087], [6.629, 5.063, 23.908], [0.831, 1.607, 18.298], [4.862, 10.377, 18.41], [6.79, 5.035, 16.508], [2.523, 3.314, 23.481], [5.596, 8.759, 16.503], [4.906, 8.516, 20.226], [1.05, 6.816, 22.094], [7.459, 3.184, 18.18], [1.048, 10.318, 22.094], [8.742, 6.874, 19.815], [2.519, 10.318, 23.484], [9.064, 8.566, 23.85], [2.391, 8.614, 19.724], [6.201, 8.609, 18.563], [3.814, 1.567, 23.856], [3.779, 3.313, 21.899], [6.304, 5.087, 18.432], [6.299, 6.817, 22.097], [1.377, 5.064, 23.907], [10.435, 8.567, 22.38], [5.19, 5.064, 22.383], [4.866, 3.295, 18.238], [2.138, 10.137, 17.407], [4.872, 6.74, 18.26], [9.02, 10.317, 21.893], [4.876, 5.039, 20.202], [10.068, 3.295, 18.132], [6.624, 8.566, 23.91], [4.888, 1.626, 20.263], [1.011, 10.471, 14.587], [1.371, 1.57, 23.909], [2.183, 3.442, 18.091], [0.858, 8.543, 18.356], [9.296, 1.43, 14.979], [3.817, 5.065, 23.852], [9.064, 1.561, 23.853], [5.894, 1.394, 16.462], [0.271, 6.791, 15.383], [7.355, 6.925, 18.312], [10.242, 10.347, 18.274], [8.513, 3.775, 16.099], [5.96, 1.448, 11.157], [3.652, 2.532, 16.3], [2.293, 9.772, 15.647], [4.468, 4.403, 15.322], [8.805, 9.654, 13.736], [3.102, 8.435, 14.956], [2.238, 6.671, 17.995], [4.021, 6.829, 16.067], [7.664, 1.544, 20.079], [2.223, 4.411, 12.629], [10.413, 5.327, 16.343], [5.169, 4.595, 13.769], [5.554, 10.322, 15.637], [4.167, 6.014, 13.32], [0.44, 3.376, 11.043], [2.333, 5.086, 19.986], [7.653, 8.621, 20.102]]}, "structure_after_r2SCAN": {"cell_angstrom": [10.5, 10.5, 29.0], "elements": "Si O O Si Si Si Si O O Si Si O Si O O O O O O Si O O Si O O O O Si O Si O Si O O O O O O Si O O O Si O Si O Si Si O Si O Si Si O O Si O O O O O O O Si O Si O O O O O O O O O Hf Hf Hf O O O Hf O Hf O Hf O Hf Hf Hf O O O Hf O O Hf Hf O O Hf Hf O O O Hf O O Hf O O Hf O O O O O Hf Hf O O Hf O O Hf O O Hf Hf O O O O O O O O O O O Hf O O O O Ge O O Pm O Pm Ge O Pm O O Pm O O O Ge Ge O O O O", "tags": "0001100000110101011101100110010111110111010011111000110111100100101010101212122222122221221121121121212111221112112121221122122221112112112111221111111111111111111111", "positions_angstrom": [[0.76, 0.581, 5.783], [4.452, 4.374, 7.949], [8.65, 3.185, 6.672], [5.387, 2.941, 11.301], [10.13, 4.607, 10.376], [4.683, 7.5, 6.482], [5.706, 1.906, 5.875], [0.191, 9.733, 6.49], [2.17, 0.05, 5.13], [8.631, 1.666, 6.083], [6.367, 7.564, 10.529], [4.783, 7.414, 10.262], [9.533, 9.768, 7.632], [1.482, 1.972, 16.0], [4.379, 6.017, 5.87], [4.947, 3.14, 12.867], [1.183, 1.844, 6.708], [1.492, 10.474, 10.664], [8.972, 4.808, 11.507], [1.557, 3.062, 12.188], [5.341, 3.475, 5.611], [5.683, 10.187, 9.236], [7.431, 5.038, 11.854], [3.704, 10.429, 7.385], [3.813, 7.754, 7.838], [4.075, 10.159, 11.426], [0.442, 5.984, 10.311], [9.352, 4.511, 7.276], [2.787, 3.875, 5.972], [2.642, 5.898, 13.12], [4.206, 8.718, 5.492], [0.603, 1.505, 14.72], [10.028, 9.987, 9.142], [7.04, 4.766, 13.439], [2.661, 1.413, 19.36], [0.79, 2.606, 13.529], [7.197, 1.58, 5.333], [6.571, 9.056, 11.22], [3.38, 4.139, 9.118], [6.927, 6.549, 11.643], [8.646, 0.603, 7.325], [4.181, 3.473, 10.35], [1.56, 3.396, 6.92], [2.054, 3.38, 8.465], [3.491, 7.192, 9.319], [6.868, 10.15, 14.118], [1.143, 7.318, 10.86], [2.906, 0.656, 10.842], [2.161, 7.974, 9.776], [7.62, 7.162, 7.631], [9.89, 1.242, 5.09], [4.726, 0.668, 8.416], [5.606, 10.329, 10.871], [2.629, 1.911, 11.825], [8.622, 8.436, 7.628], [10.452, 9.958, 10.704], [7.153, 7.079, 9.185], [3.606, 1.211, 9.468], [6.598, 3.967, 10.972], [9.582, 4.357, 8.872], [0.354, 4.46, 6.64], [9.538, 0.139, 11.814], [4.675, 0.869, 5.156], [4.265, 4.461, 6.324], [10.496, 8.387, 11.172], [3.661, 10.243, 5.76], [3.015, 5.653, 9.52], [8.454, 5.859, 7.047], [2.041, 7.017, 12.162], [5.608, 1.663, 7.492], [2.003, 6.086, 14.599], [6.298, 7.531, 6.744], [10.479, 6.836, 18.212], [6.887, 1.55, 23.638], [10.49, 1.624, 19.898], [5.449, 1.549, 22.112], [6.478, 1.484, 18.33], [10.704, 5.045, 22.108], [6.561, 10.298, 21.825], [9.332, 5.044, 23.576], [4.035, 6.805, 21.633], [10.699, 1.549, 22.109], [9.759, 7.499, 14.13], [5.447, 8.551, 22.118], [4.033, 10.302, 21.63], [8.034, 10.298, 23.21], [9.294, 3.289, 21.625], [3.782, 6.738, 19.473], [8.037, 6.797, 23.21], [8.038, 3.294, 23.208], [10.437, 8.621, 19.954], [0.929, 8.258, 16.104], [4.076, 8.554, 23.59], [1.118, 5.074, 18.207], [7.955, 5.017, 19.626], [9.287, 6.799, 21.626], [3.819, 10.264, 19.574], [9.05, 10.291, 19.514], [1.635, 8.55, 23.637], [10.466, 4.935, 19.925], [2.784, 6.799, 23.215], [9.066, 3.252, 19.531], [6.57, 3.298, 21.817], [7.656, 10.275, 17.956], [3.993, 0.422, 15.096], [3.802, 3.365, 19.521], [1.321, 3.297, 21.817], [6.893, 5.045, 23.638], [1.114, 1.58, 18.077], [5.125, 10.356, 18.166], [7.099, 4.972, 16.229], [2.786, 3.297, 23.211], [5.728, 8.747, 16.246], [5.173, 8.477, 19.948], [1.314, 6.799, 21.824], [7.746, 3.129, 17.908], [1.312, 10.3, 21.824], [8.989, 6.86, 19.544], [2.782, 10.3, 23.214], [9.328, 8.549, 23.58], [2.664, 8.583, 19.448], [6.452, 8.587, 18.272], [4.077, 1.55, 23.586], [4.043, 3.296, 21.629], [6.58, 5.075, 18.101], [6.562, 6.8, 21.826], [1.641, 5.046, 23.637], [10.698, 8.55, 22.11], [5.453, 5.046, 22.113], [5.138, 3.258, 17.986], [2.38, 10.146, 17.182], [5.139, 6.702, 17.955], [9.284, 10.3, 21.623], [5.141, 5.025, 19.93], [10.349, 3.282, 17.864], [6.888, 8.548, 23.64], [5.156, 1.61, 20.0], [1.19, 10.501, 14.379], [1.635, 1.552, 23.639], [2.47, 3.406, 17.861], [1.101, 8.552, 18.124], [9.52, 1.415, 14.995], [4.081, 5.048, 23.582], [9.327, 1.544, 23.583], [6.055, 1.391, 16.233], [0.408, 6.82, 15.209], [7.63, 6.925, 18.02], [10.487, 10.345, 18.021], [8.842, 3.703, 15.922], [5.945, 1.413, 11.156], [3.914, 2.53, 16.133], [2.523, 9.822, 15.405], [4.575, 4.497, 15.304], [9.044, 9.72, 13.793], [3.256, 8.461, 14.706], [2.519, 6.64, 17.692], [4.116, 6.867, 15.882], [7.921, 1.518, 19.825], [2.348, 4.425, 12.541], [10.541, 5.324, 16.118], [5.296, 4.614, 13.743], [5.73, 10.324, 15.396], [4.297, 6.024, 13.249], [0.554, 3.396, 10.953], [2.596, 5.084, 19.726], [7.9, 8.608, 19.825]]}, "notes_on_the_results": {"known_limit": "Where our DFT code holds a lanthanide's 4f shell in the core, it uses pslibrary's PAW files with an added f projector. That projector was set by agreement with VASP, so a repeat in VASP isn't wholly independent. "}, "run_times": ["melt and quench of 2 cells with the learned potential PET-MAD, 64 runs (166 atoms): 2,229 to 7,440 s each on 4 vCPUs (AMD EPYC, Intel Xeon).", "r²SCAN relaxation in our DFT code, 127 runs (166 atoms): 146 to 2,264 s each on 16 vCPUs (AMD EPYC, Intel Xeon).", "HSE06 single point in our DFT code, 4 runs (166 atoms): 524 to 1,050 s each on 16 vCPUs (AMD EPYC, Intel Xeon)."]}